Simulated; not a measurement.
{"formula": "K2PdP2", "space_group": "Cmcm", "property": "Seebeck coefficient against doping and temperature", "of": {"carriers": "holes"}, "method": {"name": "Boltzmann equation at a constant relaxation time, on r²SCAN's bands with spin–orbit coupling and without rVV10", "program": "The DFT code and BoltzTraP2 26.3.1", "known_error": "In our only tests with gaps over 1 eV in r²SCAN, on three oxides and TiCoSb, whose gaps reach 2.2 eV, it fell short of all 14 measured coefficients, typically by a third."}, "notes": ["BoltzTraP2 interpolated the bands from 450 k-points that symmetry leaves distinct, and misses further points near the edges by about 1 meV.", "Each mass is that of one parabolic band with as many holes and the same conductivity or Seebeck coefficient. Those are of the holes alone, and count the undoped crystal's own among them.", "While one sign of carrier conducts, the coefficient depends on how the relaxation time changes with energy, and not on its length. The second set of values has scattering in proportion to the density of states, which in doped crystals missed measurements by more, nearly always falling short, and sometimes had the wrong sign.", "The highest power factor is sought among the dopings of 10¹⁷ to 10²¹ per cm³ that give the coefficient the carriers' own sign, and leave the Fermi level within 0.5 eV of the gap.", "Doping only moves the Fermi level in the static crystal's bands, which is crude at 10²¹ per cm³. Phonon drag and polarons are left out, and whether the crystal can be so doped or so heated isn't calculated."], "caution": "Some of these results are doubtful; see the notes after them.", "values": {"net_doping_per_cm3": [1e+18, 1e+19, 1e+20, 1e+21], "seebeck_coefficient_microvolt_per_K": {"300 K": [655, 456, 257, 48], "600 K": [692, 494, 294, 85], "900 K": [496, 512, 317, 113]}, "seebeck_coefficient_with_scattering_by_density_of_states_microvolt_per_K": {"300 K": [676, 478, 281, 71], "600 K": [714, 515, 315, 88], "900 K": [621, 520, 321, 98]}, "seebeck_coefficient_by_axis_microvolt_per_K": {"a": {"300 K": [630, 432, 231, 71], "600 K": [766, 599, 409, 299], "900 K": [-688, 418, 514, 309]}, "b": {"300 K": [598, 400, 200, 23], "600 K": [664, 468, 272, 143], "900 K": [-242, 500, 358, 208]}, "c": {"300 K": [656, 457, 258, 48], "600 K": [692, 494, 294, 83], "900 K": [652, 513, 315, 107]}}, "conductivity_over_relaxation_time_1e18_per_ohm_m_s": {"300 K": [0.037, 0.37, 3.7, 35], "600 K": [0.036, 0.36, 3.5, 33], "900 K": [0.058, 0.34, 3.3, 31]}, "conductivity_over_relaxation_time_by_axis_1e18_per_ohm_m_s": {"a": {"300 K": [0.00052, 0.0052, 0.051, 0.33], "600 K": [0.00058, 0.0057, 0.057, 0.91], "900 K": [0.018, 0.014, 0.12, 2.1]}, "b": {"300 K": [0.0016, 0.015, 0.14, 0.58], "600 K": [0.001, 0.01, 0.097, 0.74], "900 K": [0.0036, 0.01, 0.096, 1.0]}, "c": {"300 K": [0.11, 1.1, 11, 100], "600 K": [0.1, 1.0, 10, 98], "900 K": [0.15, 0.99, 9.8, 89]}}, "undoped_seebeck_coefficient_microvolt_per_K": {"600 K": 406, "900 K": 287}, "undoped_seebeck_coefficient_with_scattering_by_density_of_states_microvolt_per_K": {"600 K": 780, "900 K": 558}, "undoped_seebeck_coefficient_by_axis_microvolt_per_K": {"a": {"600 K": -1089, "900 K": -751}, "b": {"600 K": -706, "900 K": -548}, "c": {"600 K": 940, "900 K": 653}}, "undoped_conductivity_over_relaxation_time_1e18_per_ohm_m_s": {"600 K": 0.00081, "900 K": 0.041}, "undoped_conductivity_over_relaxation_time_by_axis_1e18_per_ohm_m_s": {"a": {"600 K": 0.00058, "900 K": 0.028}, "b": {"600 K": 8e-05, "900 K": 0.0046}, "c": {"600 K": 0.0018, "900 K": 0.091}}, "undoped_carriers_of_each_sign_per_cm3": {"600 K": 1.6e+16, "900 K": 8.9e+17}, "fermi_level_below_the_valence_band_top_eV": {"300 K": [-0.14, -0.08, -0.02, 0.1], "600 K": [-0.32, -0.2, -0.08, 0.1], "900 K": [-0.48, -0.33, -0.15, 0.09]}, "conductivity_mass_in_electron_masses": {"300 K": [0.76, 0.76, 0.77, 0.81], "600 K": [0.79, 0.79, 0.8, 0.85], "900 K": [0.84, 0.84, 0.85, 0.92]}, "seebeck_mass_in_electron_masses": {"300 K": [3.5, 3.5, 3.3, 1.6], "600 K": [2.3, 2.3, 2.3, 1.5], "900 K": [1.9, 1.9, 1.8, 1.4]}, "highest_power_factor_over_relaxation_time_1e10_W_per_m_K2_s": {"300 K": 28, "600 K": 41, "900 K": 50}, "doping_at_that_power_factor_per_cm3": {"300 K": 2e+20, "600 K": 3e+20, "900 K": 4e+20}, "seebeck_coefficient_at_that_power_factor_microvolt_per_K": {"300 K": 178, "600 K": 185, "900 K": 185}, "gap_of_these_bands_eV": 1.1}, "structure": {"cell": {"a": 6.281, "b": 14.015, "c": 5.838}, "sites": [["K", "4c", 0, 0.2098, 0.25], ["K", "4c", 0, 0.5797, 0.25], ["Pd", "4a", 0, 0, 0], ["P", "8g", 0.1726, 0.8876, 0.25]], "relaxed_in": "r²SCAN+rVV10", "starting_structure": "a calculated one from the Materials Project"}, "ground_state": {"method": "r²SCAN+rVV10", "program": "dft", "energy_above_hull_meV_per_atom": 0, "magnetic_order": "none"}, "notes_on_the_results": {"notes": ["The undoped crystal's own electrons and holes change the coefficient by 10 μV/K or more up to 10¹⁸ per cm³ at 900 K, and the second set's often at heavier doping and lower temperature too. Those values hang on the gap, and on giving electrons and holes the same relaxation time. r²SCAN usually makes a gap too narrow. HSE06 gives these bands a gap of 1.77 eV.", "The bands have a gap of 1.10 eV, against a gap of 1.10 eV without spin–orbit coupling.", "Within 0.3 eV of their top, the valence bands have maxima at the zone-boundary point k = (0, 1, 0) (one valley) and at the zone-boundary point k = (0, 1, 0.5) (one valley, shared by 2 bands, 0.22 eV lower). Here k is in the reciprocal axes of the conventional cell. Valleys with a barrier of under 15 meV between them count as one.", "The undoped values hang on the gap, and the coefficient above all on the assumption that electrons and holes have the same relaxation time. At 600 K they hold only for a perfect crystal, since a real one's defects can outnumber so few carriers. At 600 K the coefficient can be tens of μV/K off, since the sums count no state over 18 kT from the Fermi level. At 300 K the gap is too wide for the sums to give them.", "The values without an axis are for grains of all orientations side by side. It can conduct under 5% as well along a and along b as it does at best, so the coefficient there is of little use, and a few carriers of the other sign can set it.", "The remaining notes are on the crystal's structure and ground state.", "At its size, the gap in r²SCAN+rVV10 is typically 20 to 40% too narrow, by our tests, and can be under half the real one."]}, "run_times": {"this_property": ["r²SCAN single point, 2 runs (10 atoms): 8 s (36 k-points) and 14 s (160 k-points) on 4 vCPUs (AMD EPYC).", "r²SCAN single point with band energies, 3 runs (10 atoms, 36 k-points): from 11 s (bands at 15 k-points) to 19 s (bands at 65 k-points) on 4 vCPUs (AMD EPYC), summing to 42 s.", "r²SCAN+SOC single point with band energies, 3 runs (10 atoms, 36 k-points): from 12 s (bands at 36 k-points) to 35 s (bands at 197 k-points) on 16 vCPUs (AMD EPYC), summing to 73 s.", "BoltzTraP2, band interpolation and Boltzmann transport (10 atoms, 8 bands, 450 irreducible k-points): 5 s on 4 vCPUs (AMD EPYC).", "BoltzTraP2, band interpolation and search for valleys (10 atoms, 8 bands, 450 irreducible k-points): 4 s on 4 vCPUs (AMD EPYC).", "Together these used 24 vCPU-minutes."]}}